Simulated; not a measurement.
{"formula": "ScW2Tc3", "space_group": "P4/mmm", "property": "relaxed structure and formation energy", "method": {"name": "r²SCAN", "program": "dft", "known_error": "On alloys and other crystals with few anions or none in our tests, it missed measured formation enthalpies by 0.05 eV per atom and volumes by 1.5% on average. Its competing phases and elements may have used any of our builds. Put on one zero, their energies agreed within 0.13 meV per atom in nine of ten, but about one magnetic run in fifty ended in another state."}, "notes": ["A learned potential took the relaxation's first steps, and DFT finished it. No distortion of lower symmetry was looked for, except any that an order of spins or orbitals brings, so the crystal may be unstable against one.", "The values with spin–orbit coupling rest on a further run, with no atom moved. All the others leave it out.", "The hull is built from a list of measured and predicted phases of these elements, in the same method. Most of those were relaxed by a learned potential and then loosely by DFT, which in a few left the potential's cell as it was.", "In our tests the cohesive energies of 22 transition metals missed by 0.4 eV per atom on average, and a compound carries its elements' errors in proportion.", "The density takes Tc's mass number as 98.", "The states at the Fermi level are averaged over about 0.1 eV.", "A label such as Tc1 counts that element's sites, in the structure's order.", "The formation energy is relative to hcp Sc (ferromagnetic in r²SCAN, unlike the real metal; the moments lower that metal by about 40 meV per Sc atom), bcc W and hcp Tc.", "Our list of phases has no other structure of this formula, so none was compared.", "Technetium has no stable isotope, so this crystal is radioactive."], "values": {"formation_energy_eV_per_atom": -0.204, "energy_above_hull_meV_per_atom": 0, "cohesive_energy_eV_per_atom": 6.66, "band_gap_eV": 0.0, "states_at_fermi_level_per_eV_per_atom": 0.31, "unenhanced_sommerfeld_coefficient_mJ_per_K2_per_mol_of_atoms": 0.73, "density_g_per_cm3": 12.44, "volume_Å3_per_atom": 15.71, "magnetic_order": "none", "formation_energy_with_spin_orbit_eV_per_atom": -0.195, "band_gap_with_spin_orbit_eV": 0.0, "states_at_fermi_level_with_spin_orbit_per_eV_per_atom": 0.31, "dimensions_of_bonding": 3, "is_polar": false, "nearest_neighbours_Å": {"W–Tc": 2.64, "Sc–Tc": 2.84}, "neighbours": {"Sc": "8 Tc at 2.84 Å, 4 Sc at 3.13 Å and 2 W at 3.20 Å", "W": "8 Tc (4 at 2.64 and 4 at 2.74 Å), 5 W (4 at 3.13 and 1 at 3.22 Å) and 1 Sc at 3.20 Å", "Tc1": "8 W at 2.74 Å and 6 Tc (2 at 3.04 and 4 at 3.13 Å)", "Tc2": "4 W at 2.64 Å, 4 Sc at 2.84 Å and 5 Tc (1 at 3.04 and 4 at 3.13 Å)"}, "lowest_mixture_of_other_formulas": [{"formula": "Sc5Tc24", "space_group": "I-43m", "share_of_atoms": 0.345, "formation_energy_eV_per_atom": -0.209, "structure_is_by_analogy": true}, {"formula": "W", "share_of_atoms": 0.333}, {"formula": "ScTc2", "space_group": "P6_3/mmc", "share_of_atoms": 0.321, "formation_energy_eV_per_atom": -0.324, "structure_is_from": "the Materials Project"}], "energy_above_that_mixture_meV_per_atom": -27}, "structure": {"cell": {"a": 3.13, "c": 9.623}, "sites": [["Sc", "1a", 0, 0, 0], ["W", "2g", 0, 0, 0.3329], ["Tc", "1d", 0.5, 0.5, 0.5], ["Tc", "2h", 0.5, 0.5, 0.1842]], "relaxed_in": "r²SCAN", "before_relaxation": {"source": "a calculated one from the Open Quantum Materials Database", "space_group": "P4/mmm", "cell": {"a": 3.144, "c": 9.638}, "sites": [["Sc", "1a", 0, 0, 0], ["W", "2g", 0, 0, 0.3327], ["Tc", "1d", 0.5, 0.5, 0.5], ["Tc", "2h", 0.5, 0.5, 0.1823]]}}, "notes_on_the_results": {"notes": ["No lower state came from starting with parallel or opposed spins."]}, "run_times": {"relaxation_and_ground_state": ["The learned potential PET-MAD, first guess at the structure, which DFT may not use (6 atoms): 9 s on 4 vCPUs (Intel Xeon).", "r²SCAN single point, 12 runs: from 5 s (6 atoms, 384 k-points, light settings) to 33 s (6 atoms, 968 k-points) on 4 vCPUs (Intel Xeon), summing to 3.1 min.", "r²SCAN relaxation (6 atoms, 392 k-points, 7 steps): 18 s on 4 vCPUs (Intel Xeon).", "r²SCAN single point with band energies (6 atoms, 486 k-points, bands at 234 k-points): 53 s on 4 vCPUs (Intel Xeon).", "r²SCAN single point with density of states (6 atoms, 243 k-points, 1,944-point k-mesh for the density of states): 15 s on 4 vCPUs (Intel Xeon).", "r²SCAN+SOC single point with density of states (6 atoms, 243 k-points, 1,944-point k-mesh for the density of states): 18 s on 16 vCPUs (Intel Xeon).", "Together these used 23 vCPU-minutes."]}}